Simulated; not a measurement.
{"formula": "Sr2Bi2O5", "space_group": "Pnma", "property": "the band gap as a Kohn–Sham gap plus an explicit derivative discontinuity", "method": {"name": "the GLLB-SC potential, starting from the crystal as relaxed in r²SCAN", "program": "GPAW 26.7.0", "run_in": "GLLB-SC", "in_general": "Kuisma and colleagues' potential (2010) models exact exchange, and jumps when an electron is added. It runs self-consistently on the ground state's structure, in any antiferromagnetic order, without spin–orbit coupling. Against measured gaps (Tran and Blaha's list, 2017), at measured cells, ours err by 0.35 eV without bias for 29 common s–p semiconductors. They average 0.8 eV too high for 19 wide-gap insulators, and 0.9 too low for four copper(I) compounds. GPAW gives the levels and the discontinuity, and our own scripts find the band edges. Any check in JDFTx uses pseudopotentials from an atomic solver of our own, since it can't read GPAW's files.", "caveats": ["It has also been described in Cmcm. This is the ordered structure in its subgroup Pnma."]}, "structure": {"cell": {"a": 14.389, "b": 6.184, "c": 7.671}, "sites": [["Sr", "4c", 0.0533, 0.25, 0.1233], ["Sr", "4c", 0.0661, 0.25, 0.6267], ["Bi", "4c", 0.3089, 0.25, 0.3691], ["Bi", "4c", 0.3162, 0.25, 0.8837], ["O", "4c", 0.2582, 0.25, 0.6283], ["O", "8d", 0.0863, 0.5102, 0.3674], ["O", "8d", 0.0928, 0.511, 0.8821]], "relaxed_in": "r²SCAN", "starting_structure": "a calculated one from the Materials Project"}, "values": {"band_gap_in_GLLB-SC_in_eV": 3.95, "excess_of_the_least_direct_gap_over_the_band_gap_in_GLLB-SC_in_eV": 0.07}, "notes_on_the_results": {"notes": ["Band gap in GLLB-SC, by GPAW, on the structure that r²SCAN gave: 3.95 eV, indirect, from Γ to a point near k = (0, 0.27, 0). At their nearest, the two edges' k-points lie 0.28 Å⁻¹ apart. The least direct gap is 4.01 eV, at a point near k = (0, 0.2, 0). Here k is in the reciprocal axes of the conventional cell.", "The Kohn–Sham levels lie 2.79 eV apart, and the derivative discontinuity raises the empty ones by 1.15 eV.", "Band gap in r²SCAN itself, by our DFT code in the ground state: 2.67 eV, indirect, from Γ to a point near k = (0, 0.27, 0)."]}, "run_times": {"this_calculation": ["GPAW, GLLB-SC ground state and band-edge search (36 atoms, 18 k-points): 56 min on 16 vCPUs (Intel Xeon)."]}}